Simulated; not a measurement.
{"formula": "CrAs", "space_group": "P6_3/mmc", "property": "relaxed structure and formation energy", "method": {"name": "r²SCAN", "program": "dft", "known_error": "On magnetic metals in our tests, it missed measured formation enthalpies by 0.08 eV per atom and volumes by 2% on average. Its competing phases and elements may have used any of our builds. Put on one zero, their energies agreed within 0.13 meV per atom in nine of ten, but about one magnetic run in fifty ended in another state."}, "notes": ["A learned potential took the relaxation's first steps, and DFT finished it. No distortion of lower symmetry was looked for, except any that an order of spins or orbitals brings, so the crystal may be unstable against one.", "The hull is built from a list of measured and predicted phases of these elements, in the same method. Most of those were relaxed by a learned potential and then loosely by DFT, which in a few left the potential's cell as it was.", "In our tests the cohesive energies of 22 transition metals missed by 0.4 eV per atom on average, and a compound carries its elements' errors in proportion.", "The states at the Fermi level are averaged over about 0.1 eV.", "r²SCAN puts the magnetic metals Cr, Fe and Co too low in energy beside many of their compounds, so one that has been made can seem unstable, most of all where that element is among its competing phases. In our tests, the formation energies of CoSb, Co₂P, Zr₂Co, HfCo₂, FeGe, FeSi and Cr₃Si lay about 0.1 to 0.2 eV per atom above measured ones, but those of Pt's alloys with Cr or Fe (CrPt₃, FePt, FePt₃ and Fe₃Pt) lay about as far below.", "r²SCAN can give a metal moments that are too large, or that the real one lacks, and can choose the wrong order.", "r²SCAN's large moments on Cr made several metals' volumes over 5% too large in our tests."], "values": {"formation_energy_eV_per_atom": -0.404, "energy_above_hull_meV_per_atom": 0, "cohesive_energy_eV_per_atom": 3.58, "band_gap_eV": 0.0, "states_at_fermi_level_per_eV_per_atom": 0.32, "unenhanced_sommerfeld_coefficient_mJ_per_K2_per_mol_of_atoms": 0.77, "density_g_per_cm3": 6.31, "volume_Å3_per_atom": 16.71, "magnetic_order": "antiferromagnetic", "kind_of_order_is_decided_in_this_method": true, "net_moment_μB_per_formula_unit": 0.0, "dimensions_of_bonding": 3, "is_polar": false, "nearest_neighbours_Å": {"Cr–As": 2.56}, "neighbours": {"Cr": "6 As at 2.56 Å and 2 Cr at 2.73 Å [CrAs₆ octahedron, angles 86 to 94°]", "As": "6 Cr at 2.56 Å"}, "lowest_mixture_of_other_formulas": [{"formula": "Cr4As3", "space_group": "Cm", "share_of_atoms": 0.7, "formation_energy_eV_per_atom": -0.307}, {"formula": "CrAs2", "space_group": "Pnnm", "share_of_atoms": 0.3, "formation_energy_eV_per_atom": -0.276, "structure_is_by_analogy": true}], "energy_above_that_mixture_meV_per_atom": -107}, "measured": ["Measured on CrAs (Pnma): Sommerfeld coefficient 4.55 mJ/(K² mol of atoms) (on a single crystal).", "Measured on CrAs (Pnma): Sommerfeld coefficient 3.5 mJ/(K² mol of atoms) (roughly).", "Measured on CrAs (Pnma): band gap 0 eV (a metal, no gap).", "Measured on CrAs (MnP type, Pnma): band gap 0 eV (a metal, no gap).", "Measured on CrAs (B31 (MnP type), Pnma): density 6.81 g/cm³.", "Measured on CrAs (zincblende, F-43m): saturation moment per atom 1.5 μB (film, 300 K, epitaxial on GaAs(001), field in plane, SQUID magnetometry).", "Measured on CrAs (Pnma): volume 15.57 Å³/atom (diffraction)."], "structure": {"cell": {"a": 3.757, "c": 5.467}, "sites": [["Cr", "2a", 0, 0, 0], ["As", "2c", "1/3", "2/3", 0.25]], "relaxed_in": "r²SCAN", "before_relaxation": {"source": "a calculated one from the Materials Project", "space_group": "P6_3/mmc", "cell": {"a": 3.63, "c": 5.968}, "sites": [["Cr", "2a", 0, 0, 0], ["As", "2c", "1/3", "2/3", 0.25]]}}, "notes_on_the_results": {"notes": ["Through its 6 As, Cr shares faces with 2 Cr, edges with 6 Cr, and corners with 12 Cr (Cr–As–Cr 130°).", "The formation energy is relative to antiferromagnetic bcc Cr and black As (not its usual form).", "No other structure of this formula was found to lie lower."]}, "run_times": {"relaxation_and_ground_state": ["r²SCAN single point, 20 runs (spin-polarised): from 6 s (4 atoms, 196 k-points) to 19 s (4 atoms, 1,152 k-points, light settings) on 4 vCPUs, summing to 3.9 min.", "r²SCAN single point, 13 runs (spin-polarised): from 6 s (8 atoms, 504 k-points, light settings) to 19 s (16 atoms, 288 k-points, light settings) on 16 vCPUs (AMD EPYC), summing to 2.2 min.", "r²SCAN relaxation, 4 runs (4 atoms, 700 k-points, spin-polarised): from 11 s (2 steps) to 17 s (8 steps) on 4 vCPUs (AMD EPYC), summing to 51 s.", "r²SCAN relaxation, 10 runs (spin-polarised): from 7 s (8 atoms, 300 k-points, 6 steps) to 33 s (16 atoms, 150 k-points, 6 steps) on 16 vCPUs (AMD EPYC), summing to 2.4 min.", "r²SCAN single point with band energies (4 atoms, 3,600 k-points, bands at 352 k-points, spin-polarised): 11 s on 16 vCPUs (AMD EPYC).", "Together these used 95 vCPU-minutes."]}}